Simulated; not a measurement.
{"formula": "KSc5S8", "space_group": "C2/m", "property": "spin–orbit splittings at the band edges", "method": {"name": "r²SCAN with spin–orbit coupling", "program": "dft", "known_error": "In our tests on 11 semiconductors with no atom heavier than tellurium, r²SCAN's split-off energies were typically 5% under the measured ones (in Carrier and Wei, arXiv:cond-mat/0403409), while its gaps are usually too narrow, and its spin splittings have had only one test against measurement (Sakano et al., arXiv:1205.3005)."}, "notes": ["The bands, and so the gap, were made self-consistent with spin–orbit coupling, with no atom moved.", "The crystal has an inversion, which with time reversal keeps every level twofold, so no band's spins are split.", "Coordinates of k are in the reciprocal axes of the conventional cell.", "The remaining notes are on the crystal's structure and ground state.", "The gap in r²SCAN is typically 20 to 30% too narrow, by our tests."], "values": {"r²SCAN_gap_without_the_coupling_eV": 1.89, "r²SCAN_gap_with_the_coupling_eV": 1.88, "valence_top_at": "Γ", "conduction_bottom_at": "zone-boundary point k = (1, 0, 0)", "valence_split_off_energy_eV": 0.087, "valence_spin_splitting_meV": 0, "valence_spin_splitting_coefficient_α_eV_Å": 0, "conduction_spin_splitting_meV": 0, "conduction_spin_splitting_coefficient_α_eV_Å": 0}, "structure": {"cell": {"a": 19.142, "b": 3.733, "c": 9.166, "beta": 104.95}, "sites": [["K", "2a", 0, 0, 0], ["Sc", "2d", 0, 0.5, 0.5], ["Sc", "4i", 0.1555, 0, 0.4562], ["Sc", "4i", 0.2042, 0, 0.8414], ["S", "4i", 0.0784, 0, 0.6481], ["S", "4i", 0.2674, 0, 0.3503], ["S", "4i", 0.3313, 0, 0.0094], ["S", "4i", 0.4188, 0, 0.6883]], "relaxed_in": "r²SCAN", "starting_structure": "a calculated one from the Alexandria database"}, "ground_state": {"method": "r²SCAN", "program": "dft", "energy_above_hull_meV_per_atom": 13, "magnetic_order": "none"}, "notes_on_the_results": {"notes": ["Without the coupling, the valence edge at Γ has three levels within 164 meV. With it, the second pair of levels there lies 83 meV lower than the first, and the third 193 meV lower. That fits one threefold level which the crystal field has split, with a split-off energy of 87 meV, though the levels' orbitals weren't examined.", "Without the coupling, the conduction edge isn't a threefold level that lies clear of the other bands, so it gets no split-off energy."]}, "run_times": {"this_property": ["r²SCAN+SOC single point with band energies (14 atoms, 36 k-points, with a search for the band edges over many further k-points): 16 s on 16 vCPUs (Intel Xeon)."]}}